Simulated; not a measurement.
{"formula": "AgAsSe2", "space_group": "P3m1", "property": "band gap", "method": {"name": "HSE06, without phonons or spin–orbit coupling, but for the values that name the coupling", "program": "dft", "known_error": "In our tests on 80 compounds of Cu or Ag, HSE06 missed the measured gap by 0.35 eV on average, and was usually too narrow."}, "notes": ["The change that spin–orbit coupling makes to the gap is from HSE06 made self-consistent with it."], "caution": "The crystal's structure or ground state is in some doubt; see the notes after the results.", "values": {"band_gap_eV": 0.63, "gap_type": "direct", "valence_top_at": "H", "conduction_bottom_at": "H", "least_direct_gap_eV": 0.63, "band_gap_with_spin_orbit_eV": 0.36, "least_direct_gap_with_spin_orbit_eV": 0.36}, "measured": ["Measured on AgAsSe2 (rocksalt (B1), Fm-3m): band gap 0.9 eV."], "structure": {"cell": {"a": 4.473, "c": 6.129}, "sites": [["Ag", "1a", 0, 0, 0], ["As", "1b", "1/3", "2/3", 0.4946], ["Se", "1a", 0, 0, 0.5717], ["Se", "1b", "1/3", "2/3", 0.1124]], "relaxed_in": "r²SCAN+rVV10", "starting_structure": "a calculated one from the Alexandria database"}, "ground_state": {"method": "r²SCAN+rVV10", "program": "dft", "energy_above_hull_meV_per_atom": 120, "band_gap_eV": 0.44, "magnetic_order": "none"}, "notes_on_the_results": {"notes": ["The remaining notes are on the crystal's structure and ground state.", "The crystal lies 120 meV per atom above another structure of this formula, one built by analogy with a form of AgAsS₂, in space group R-3.", "Another structure of this formula, a measured one (COD 1509200) in space group R-3m, lies 77 meV per atom below the crystal."]}, "run_times": {"this_property": ["HSE06 single point with band energies (4 atoms, 144 k-points, bands at 3 k-points): 36 s on 16 vCPUs (Intel Xeon).", "HSE06 single point (4 atoms, 144 k-points): 14 s on 16 vCPUs (Intel Xeon).", "r²SCAN+SOC single point with band energies (4 atoms, 144 k-points, with a search for the band edges over many further k-points): 9 s on 16 vCPUs (Intel Xeon).", "HSE06+SOC single point (4 atoms, 144 k-points): 79 s on 16 vCPUs (Intel Xeon).", "HSE06+SOC single point with band energies, 2 runs (4 atoms, 144 k-points, bands at 3 k-points): 4.4 to 5.1 min each on 16 vCPUs (Intel Xeon).", "r²SCAN single point, 2 runs (4 atoms): 6 s (100 k-points) and 14 s (450 k-points) on 4 vCPUs (Intel Xeon).", "r²SCAN single point with band energies, 2 runs (4 atoms, 240 k-points): 9 s (bands at 3 k-points) and 22 s (bands at 132 k-points) on 4 vCPUs (Intel Xeon).", "Together these used 3.2 vCPU-hours."]}}